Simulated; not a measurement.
{"material": "amorphous SiO₂/largely crystalline HfO₂ with an oxide layer of 50% Lu and 50% Tl", "family": "dipole layers between amorphous silica and largely crystalline hafnia", "design": {"dopant": "Tl", "codopant": "Lu", "share": 50}, "added_cations_1e14_per_cm2": {"Lu": 3.63, "Tl": 3.63}, "method": "Learned potentials made this structure. NEP89 quenched the two films, and PET-MAD relaxed them, and then, with every mass set to 25 u, melted the middle of the stack at 5000 K, held it at 3200 K for 4.5 ps, cooled it to 1400 K in 9 ps and then to 100 K, and relaxed it. r²SCAN at 500 eV (PAW, Γ point, dipole correction) then relaxed it for up to 12 steps, towards 0.12 eV/Å. Atoms tagged 0 stayed where the potentials put them, and those tagged 2 moved as one body. The undoped stacks' and crystalline oxides' values were calculated beforehand in the DFT code, with the same PAW files. A threshold shift is the vacuum step of a blank, which is the same stack with a layer of HfO₂, less this stack's.", "check_against_measurements": "This method missed its check: for six elements, differences between mean shifts were 0.32 V off, where 0.25 was allowed and predicting no change gives 0.44. That supports a large change's direction, and not its size. The other quantities are unchecked. No measured shift was compared for Lu. No measured shift was compared for Tl.", "limits": "There is no silicon channel, gate metal or fixed charge, and the layer was put at the interface by hand. The potentials have no explicit long-range electrostatics. PET-MAD's energies favour large dipoles more than r²SCAN's do, so it probably exaggerates differences between layers. The slab's free faces can set its gap. The melt's height is fixed by an assumed volume for each oxide, which the added thickness mostly repeats.", "note": "This is one small glass. Its step scatters from glass to glass by 0.6 to 1.2 V, depending on the layer, so only the mean of many is a prediction. A state's shares are as the DFT code divides it among the atoms, and another division would give other shares.", "zero_of_the_shifts": "The blank only adds HfO₂ to HfO₂, which should shift nothing, yet its vacuum step lies 0.26 ± 0.05 V from that of the stack with no layer, for an unknown cause. So the zero of these shifts is unsure by about that much, and those from the blank were mostly more negative than the measured ones.", "threshold_shift_of_all_cells_V": {"mean": -0.734, "standard_error": 0.084, "cells": 125, "mean_from_the_stack_with_no_layer": -0.454}, "r2SCAN": {"vacuum_step_hafnia_less_silica_eV": 0.006, "slab_gap_eV": 3.34, "highest_filled_state_shares": {"Si": 0.01, "O": 0.63, "Hf": 0.01, "Lu": 0.04, "Tl": 0.31}, "lowest_empty_state_shares": {"Si": 0.33, "O": 0.57, "Hf": 0.01, "Lu": 0.0, "Tl": 0.1}, "threshold_shift_V": -0.857, "largest_force_left_eV_per_angstrom": 0.595, "dopants": {"Lu": {"effective_coordination_number": 4.88, "oxygen_bond_angstrom": 2.169, "share_of_its_oxygens_on_Si": 0.56, "share_of_its_oxygens_on_Hf": 0.44}, "Tl": {"effective_coordination_number": 3.81, "oxygen_bond_angstrom": 2.628, "share_of_its_oxygens_on_Si": 0.82, "share_of_its_oxygens_on_Hf": 0.18}}, "Si_O_Si_bridges": 42, "oxygens_on_one_Si": 12, "O_O_bonds": 0}, "structure_from_the_learned_potentials": {"cell_angstrom": [10.5, 10.5, 29.0], "elements": "Si O Si O O O O O O Si O O O O Si Si O Si O Si O O O O Si O Si Si O O Si O O Si Si Si O O O Si O Si O O O Si Si Si Si O O O O O O O O O O O Si Si O O Si O O Si O O O O O O O Hf Hf O O Hf O O O Hf O O Hf O Hf O O Hf O Hf O O Hf Hf O O Hf O O Hf O O O O Hf Hf Hf O O O O O Hf O Hf O O O O O O O O Hf Hf O O O Hf Hf Hf O O O O O O Hf Hf O Lu Tl Lu Tl O O O O Tl O O Tl O Lu Lu O", "tags": "0001010000110101000111100111100111110110010100100001100100011101111000111121211111212121212121111122121121212222111221222221121112212212122212221111111111111111", "positions_angstrom": [[9.522, 5.212, 6.403], [1.116, 10.161, 7.613], [8.882, 2.516, 6.396], [2.268, 9.86, 11.884], [2.77, 6.05, 5.57], [8.3, 3.404, 12.568], [8.828, 3.955, 5.619], [6.67, 3.954, 8.969], [2.35, 8.626, 5.688], [1.227, 9.735, 6.024], [4.01, 4.008, 16.212], [10.009, 4.988, 13.593], [7.623, 1.512, 6.129], [4.059, 8.131, 10.111], [9.323, 7.994, 6.342], [3.296, 4.398, 9.15], [2.025, 3.406, 5.308], [4.542, 7.228, 8.853], [2.175, 1.933, 7.359], [3.246, 0.306, 11.024], [8.409, 1.055, 11.433], [0.678, 1.865, 9.44], [2.98, 1.785, 11.549], [5.944, 7.46, 8.035], [6.15, 8.318, 6.655], [4.752, 10.167, 11.396], [4.94, 7.019, 14.191], [9.299, 10.215, 11.584], [2.847, 0.26, 9.415], [8.635, 5.38, 7.77], [1.447, 2.0, 5.901], [7.964, 8.141, 9.533], [6.304, 2.377, 10.908], [7.745, 7.772, 11.103], [9.896, 3.494, 13.053], [0.455, 3.33, 10.16], [1.71, 0.561, 5.18], [4.234, 3.12, 9.464], [8.313, 6.37, 11.536], [3.375, 7.465, 6.139], [9.518, 6.581, 5.56], [7.338, 2.057, 12.14], [7.717, 8.217, 6.235], [4.215, 5.724, 9.462], [3.365, 7.484, 7.764], [2.111, 4.739, 6.284], [3.266, 5.421, 16.311], [8.258, 4.146, 8.746], [6.875, 0.624, 7.295], [3.033, 4.495, 7.58], [9.944, 7.774, 7.849], [6.517, 1.714, 13.427], [0.401, 3.054, 11.803], [5.924, 9.937, 6.747], [8.842, 2.826, 7.994], [9.873, 9.804, 10.02], [4.935, 7.755, 5.683], [0.576, 4.932, 6.782], [10.242, 9.147, 5.654], [3.116, 5.96, 17.898], [8.962, 9.164, 8.819], [5.781, 2.673, 9.422], [5.98, 1.523, 8.287], [8.367, 8.964, 12.001], [4.757, 8.537, 11.549], [9.505, 4.095, 9.903], [4.195, 7.912, 12.954], [1.67, 0.915, 8.511], [10.326, 1.927, 6.024], [8.086, 10.448, 8.14], [1.813, 4.261, 9.879], [1.679, 5.186, 16.078], [9.549, 1.467, 17.892], [8.44, 1.192, 20.134], [1.323, 4.593, 23.815], [0.703, 9.317, 16.977], [8.328, 6.038, 22.285], [7.168, 3.954, 18.696], [10.256, 6.282, 17.699], [3.05, 2.022, 19.719], [3.779, 6.518, 15.215], [1.285, 3.051, 17.275], [6.571, 2.202, 21.809], [10.283, 2.242, 19.737], [1.316, 2.149, 23.752], [8.095, 6.235, 20.055], [3.072, 3.445, 23.391], [9.147, 9.214, 17.208], [6.573, 3.452, 23.395], [3.542, 0.929, 17.926], [4.826, 9.844, 23.812], [3.048, 7.336, 19.474], [10.07, 7.445, 21.794], [1.182, 4.975, 18.417], [6.581, 9.838, 16.942], [1.635, 3.416, 19.734], [8.074, 0.098, 18.366], [7.458, 8.122, 16.254], [6.576, 10.172, 21.998], [8.329, 9.85, 23.809], [6.26, 2.66, 19.748], [3.076, 4.916, 22.0], [9.232, 4.175, 16.381], [6.461, 7.398, 19.695], [10.072, 10.171, 21.988], [1.916, 8.652, 18.41], [3.071, 2.195, 21.804], [0.978, 0.618, 16.147], [4.826, 0.786, 22.289], [10.076, 8.699, 23.378], [1.324, 0.783, 22.277], [10.065, 2.199, 21.798], [8.467, 6.958, 14.953], [1.274, 0.916, 20.116], [6.501, 1.366, 18.242], [8.324, 2.157, 23.761], [4.826, 6.034, 22.288], [10.346, 2.422, 14.183], [3.077, 8.697, 23.382], [6.586, 7.45, 21.803], [3.08, 7.443, 21.799], [3.078, 10.168, 21.991], [4.82, 4.596, 23.82], [4.828, 0.809, 20.188], [1.527, 6.127, 20.042], [1.325, 7.402, 23.747], [4.825, 6.338, 20.198], [10.239, 2.439, 16.288], [8.502, 5.286, 18.273], [8.336, 7.406, 23.76], [6.575, 4.923, 22.006], [5.802, 5.812, 13.597], [8.324, 0.79, 22.283], [1.325, 6.03, 22.281], [5.122, 10.291, 18.417], [4.819, 2.152, 23.765], [9.881, 4.117, 19.148], [4.831, 7.403, 23.758], [8.325, 4.6, 23.816], [10.075, 4.917, 21.995], [4.702, 8.415, 18.787], [6.581, 8.7, 23.388], [10.071, 3.446, 23.387], [1.327, 9.844, 23.802], [7.86, 5.611, 13.385], [1.069, 8.031, 13.085], [1.503, 1.211, 13.011], [4.277, 3.475, 13.066], [6.172, 7.827, 11.376], [2.994, 1.684, 14.344], [7.032, 9.325, 19.482], [10.38, 10.355, 12.712], [1.36, 7.701, 9.829], [4.482, 3.358, 19.507], [5.898, 8.033, 15.01], [5.126, 0.166, 14.508], [0.819, 8.086, 15.519], [10.396, 6.1, 15.544], [2.972, 2.174, 16.306], [7.11, 6.856, 17.7]]}, "structure_after_r2SCAN": {"cell_angstrom": [10.5, 10.5, 29.0], "elements": "Si O Si O O O O O O Si O O O O Si Si O Si O Si O O O O Si O Si Si O O Si O O Si Si Si O O O Si O Si O O O Si Si Si Si O O O O O O O O O O O Si Si O O Si O O Si O O O O O O O Hf Hf O O Hf O O O Hf O O Hf O Hf O O Hf O Hf O O Hf Hf O O Hf O O Hf O O O O Hf Hf Hf O O O O O Hf O Hf O O O O O O O O Hf Hf O O O Hf Hf Hf O O O O O O Hf Hf O Lu Tl Lu Tl O O O O Tl O O Tl O Lu Lu O", "tags": "0001010000110101000111100111100111110110010100100001100100011101111000111121211111212121212121111122121121212222111221222221121112212212122212221111111111111111", "positions_angstrom": [[9.522, 5.212, 6.403], [1.116, 10.161, 7.613], [8.882, 2.516, 6.396], [2.253, 9.874, 12.002], [2.77, 6.05, 5.57], [8.222, 3.195, 12.452], [8.828, 3.955, 5.619], [6.67, 3.954, 8.969], [2.35, 8.626, 5.688], [1.227, 9.735, 6.024], [4.247, 4.604, 16.082], [9.848, 4.957, 13.357], [7.623, 1.512, 6.129], [4.194, 8.178, 10.094], [9.323, 7.994, 6.342], [3.288, 4.397, 9.152], [2.025, 3.406, 5.308], [4.542, 7.228, 8.853], [2.175, 1.933, 7.359], [3.121, 0.392, 11.112], [8.22, 0.741, 11.281], [0.638, 1.879, 9.363], [2.807, 1.832, 11.689], [5.944, 7.46, 8.035], [6.15, 8.318, 6.655], [4.674, 10.35, 11.335], [4.987, 7.316, 14.101], [9.358, 10.104, 11.528], [2.774, 0.289, 9.494], [8.635, 5.38, 7.77], [1.447, 2.0, 5.901], [7.962, 8.146, 9.507], [6.233, 2.32, 10.921], [7.751, 7.735, 11.074], [9.803, 3.436, 12.895], [0.449, 3.317, 10.122], [1.71, 0.561, 5.18], [4.226, 3.118, 9.456], [7.857, 6.179, 11.36], [3.375, 7.465, 6.139], [9.518, 6.581, 5.56], [7.287, 1.823, 12.079], [7.717, 8.217, 6.235], [4.188, 5.737, 9.471], [3.365, 7.484, 7.764], [2.111, 4.739, 6.284], [3.209, 5.826, 15.991], [8.258, 4.146, 8.746], [6.875, 0.624, 7.295], [3.033, 4.495, 7.58], [9.944, 7.774, 7.849], [6.624, 1.372, 13.423], [0.352, 3.003, 11.724], [5.924, 9.937, 6.747], [8.842, 2.826, 7.994], [9.946, 9.789, 9.942], [4.935, 7.755, 5.683], [0.576, 4.932, 6.782], [10.242, 9.147, 5.654], [2.69, 6.109, 17.579], [8.972, 9.154, 8.797], [5.776, 2.667, 9.429], [5.98, 1.523, 8.287], [8.84, 8.599, 11.939], [4.806, 8.746, 11.507], [9.513, 4.114, 9.874], [4.179, 8.053, 12.834], [1.67, 0.915, 8.511], [10.326, 1.927, 6.024], [8.086, 10.448, 8.14], [1.805, 4.258, 9.86], [1.925, 5.466, 15.085], [9.606, 1.362, 17.69], [8.218, 1.253, 19.878], [1.141, 4.587, 23.591], [0.59, 9.404, 16.718], [8.146, 6.032, 22.06], [7.008, 3.896, 18.408], [10.165, 6.146, 17.446], [2.86, 1.92, 19.497], [3.927, 7.14, 15.324], [1.342, 3.366, 16.923], [6.389, 2.196, 21.585], [10.089, 2.213, 19.555], [1.134, 2.143, 23.528], [7.92, 6.171, 19.807], [2.89, 3.439, 23.167], [9.054, 9.233, 16.965], [6.391, 3.446, 23.171], [3.345, 0.961, 17.669], [4.644, 9.837, 23.587], [2.892, 7.408, 19.245], [9.888, 7.439, 21.57], [1.004, 4.979, 18.419], [6.475, 9.777, 16.78], [1.443, 3.343, 19.561], [7.929, 0.094, 18.142], [7.509, 8.121, 16.046], [6.394, 10.166, 21.774], [8.147, 9.844, 23.585], [6.071, 2.653, 19.489], [2.894, 4.91, 21.775], [9.151, 4.084, 16.166], [6.323, 7.386, 19.464], [9.891, 10.165, 21.764], [1.778, 8.748, 18.19], [2.889, 2.189, 21.579], [0.847, 0.603, 15.65], [4.644, 0.78, 22.065], [9.894, 8.693, 23.153], [1.142, 0.777, 22.052], [9.883, 2.193, 21.573], [8.393, 6.784, 14.835], [1.088, 0.872, 19.894], [6.327, 1.361, 17.982], [8.142, 2.151, 23.537], [4.644, 6.028, 22.064], [10.272, 2.441, 14.073], [2.896, 8.691, 23.157], [6.404, 7.444, 21.578], [2.898, 7.437, 21.575], [2.896, 10.162, 21.767], [4.638, 4.589, 23.595], [4.653, 0.792, 19.938], [1.378, 6.192, 19.899], [1.144, 7.396, 23.523], [4.643, 6.341, 19.938], [10.3, 2.448, 16.119], [8.333, 5.249, 18.008], [8.154, 7.4, 23.536], [6.393, 4.917, 21.782], [5.673, 5.955, 13.622], [8.142, 0.784, 22.059], [1.143, 6.023, 22.056], [4.933, 10.32, 18.124], [4.637, 2.146, 23.541], [9.692, 4.086, 18.97], [4.649, 7.397, 23.534], [8.143, 4.594, 23.592], [9.893, 4.91, 21.771], [4.565, 8.465, 18.626], [6.399, 8.694, 23.163], [9.89, 3.44, 23.163], [1.145, 9.837, 23.578], [7.674, 5.473, 13.304], [1.161, 7.95, 13.064], [1.497, 1.144, 13.365], [3.984, 3.76, 12.863], [6.335, 8.345, 11.502], [2.957, 2.231, 14.449], [7.027, 9.284, 19.275], [10.341, 10.478, 12.672], [1.38, 7.753, 9.891], [4.273, 3.266, 19.021], [6.127, 8.357, 14.598], [5.038, 0.261, 14.608], [0.653, 8.049, 15.39], [10.385, 5.953, 15.318], [3.331, 2.771, 16.344], [6.994, 6.852, 17.458]]}, "run_times": ["melt and quench of 2 cells with the learned potential PET-MAD, 64 runs (160 atoms): 1,968 to 5,215 s each on 4 vCPUs (AMD EPYC, Intel Xeon).", "r²SCAN relaxation, 125 runs (160 atoms): 128 to 1,288 s each on 16 vCPUs (AMD EPYC, Intel Xeon).", "HSE06 single point, 4 runs (160 atoms): 514 to 918 s each on 16 vCPUs (AMD EPYC, Intel Xeon)."]}